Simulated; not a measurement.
{"formula": "LaAuAl4Ge2", "space_group": "R-3m", "property": "orbital make-up of the electronic states", "method": {"name": "r²SCAN, with Löwdin's projections of the states", "program": "our DFT code", "known_error": "In our tests on 61 crystals, our DFT code and VASP agreed within 0.05 eV on a centre and 1 point on a share nine times in ten, but another choice of orbitals often changes a share by 10 to 60% of itself, and typically moves a centre by 0.1 eV, or by 0.3 for an early metal's d and 0.7 for a metal's p."}, "notes": ["Our DFT code projects the states on free atoms' orbitals, made orthogonal by Löwdin's method, and our own script averages over energy, so counts and shares are approximate.", "A shell's centre is the mean energy of the middle 80% of its filled states, over all its element's atoms, and its marks are the means around their 10% and 90% points. Its count includes its share of the bonds, so a formally empty shell has one too.", "Energies are from the Fermi level, and states are counted down to −12 eV, or −17 for La 5d, Al 3p, Ge 4s and Ge 4p. A shell may have gaps between its marks, so its centre is a mean and needn't be a level. Weight in a distant band can pull a mark far out, and the centre too.", "Densities of states are of both spins, and are converged to about 5%, except beside narrow peaks and in dips. Those at the Fermi level are averaged over about 0.1 eV, so beside a steep edge they take in its tail.", "The rest of the states lies in shells that aren't named, such as most elements' outer s, or in no orbital, as between the atoms. Most metals' empty p shells aren't projected on, so their neighbours' counts and shares take in part of that weight.", "The d shell of La is wide enough to take in part of the neighbours' states, so its weight in the filled states and at the Fermi level can be too high.", "The f shell of La is empty in the free atom, so its count is mixed in from other states, and its weight in the filled states and at the Fermi level depends much on the projection.", "These states are calculated without spin–orbit coupling, which would split Au 5d."], "values": {"filled_shells": {"La 5d": {"electrons_per_atom": 2.1, "centre_eV": -2.85, "lower_mark_eV": -7.9, "upper_mark_eV": -0.6}, "La 4f": {"electrons_per_atom": 0.2, "centre_eV": -1.93, "lower_mark_eV": -5.1, "upper_mark_eV": -0.4}, "Au 5d": {"electrons_per_atom": 9.5, "centre_eV": -6.8, "lower_mark_eV": -7.5, "upper_mark_eV": -5.4}, "Al 3p": {"electrons_per_atom": 2.0, "centre_eV": -4.38, "lower_mark_eV": -9.5, "upper_mark_eV": -1.2}, "Ge 4s": {"electrons_per_atom": 1.3, "centre_eV": -9.13, "lower_mark_eV": -10.7, "upper_mark_eV": -5.0}, "Ge 4p": {"electrons_per_atom": 3.1, "centre_eV": -3.15, "lower_mark_eV": -6.0, "upper_mark_eV": -1.3}}, "states_at_the_fermi_level_per_eV_per_atom": 0.2, "mean_states_per_eV_per_atom_in_ranges_from_the_fermi_level": {"−1.5 to 0 eV": 0.25, "−0.3 to 0 eV": 0.2, "0 to 0.3 eV": 0.23, "0 to 1.5 eV": 0.46}, "shares_at_the_fermi_level_percent": {"La 5d": 33, "Al 3p": 28, "Ge 4p": 16, "La 4f": 4, "Au 5d": 1, "Ge 4s": 1, "the rest": 17}, "states_at_the_fermi_level_per_eV_per_atom_of_its_element": {"La 5d": 0.54, "La 4f": 0.063, "Au 5d": 0.024, "Al 3p": 0.11, "Ge 4s": 0.011, "Ge 4p": 0.13}}, "structure": {"cell": {"a": 4.245, "c": 32.007}, "sites": [["La", "3a", 0, 0, 0], ["Au", "3b", 0, 0, 0.5], ["Al", "6c", 0, 0, 0.1912], ["Al", "6c", 0, 0, 0.4193], ["Ge", "6c", 0, 0, 0.2735]], "relaxed_in": "r²SCAN", "starting_structure": "a calculated one, made by putting other elements into a structure from the Materials Project or the Crystallography Open Database and relaxing it with the learned potential PET-OMat"}, "ground_state": {"method": "r²SCAN", "program": "our DFT code", "energy_above_hull_meV_per_atom": 0, "magnetic_order": "none"}, "notes_on_the_results": {"notes": ["Within 1.5 eV of the Fermi level the density of states, per eV and atom and averaged over about 0.1 eV, is highest (0.87) at +1.35 eV. Within 1.5 eV of the Fermi level it is lowest (0.16) at −0.55 eV."]}, "run_times": {"this_property": ["Our DFT code, r²SCAN single point with density of states (8 atoms, 10×10×10 k-mesh, 18×18×18 k-mesh for the density of states): 40 s on 16 vCPUs (AMD EPYC)."]}}